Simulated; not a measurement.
{"material": "amorphous SiO₂/largely crystalline HfO₂ with an oxide layer of 75% Na and 25% Li", "family": "dipole layers between amorphous silica and largely crystalline hafnia", "design": {"dopant": "Li", "codopant": "Na", "share": 75}, "added_cations_1e14_per_cm2": {"Li": 1.81, "Na": 5.44}, "method": "Learned potentials made this structure. NEP89 quenched the two films, and PET-MAD relaxed them, and then, with every mass set to 25 u, melted the middle of the stack at 5000 K, held it at 3200 K for 4.5 ps, cooled it to 1400 K in 9 ps and then to 100 K, and relaxed it. r²SCAN at 500 eV (PAW, Γ point, dipole correction) then relaxed it for up to 12 steps, towards 0.12 eV/Å. Atoms tagged 0 stayed where the potentials put them, and those tagged 2 moved as one body. The undoped stacks' and crystalline oxides' values were calculated beforehand in the DFT code, with the same PAW files. A threshold shift is the vacuum step of a blank, which is the same stack with a layer of HfO₂, less this stack's.", "check_against_measurements": "This method missed its check: for six elements, differences between mean shifts were 0.32 V off, where 0.25 was allowed and predicting no change gives 0.44. That supports a large change's direction, and not its size. The other quantities are unchecked. No measured shift was compared for Li. No measured shift was compared for Na.", "limits": "There is no silicon channel, gate metal or fixed charge, and the layer was put at the interface by hand. The potentials have no explicit long-range electrostatics. PET-MAD's energies favour large dipoles more than r²SCAN's do, so it probably exaggerates differences between layers. The slab's free faces can set its gap. The melt's height is fixed by an assumed volume for each oxide, which the added thickness mostly repeats.", "note": "This is one small glass. Its step scatters from glass to glass by 0.6 to 1.2 V, depending on the layer, so only the mean of many is a prediction. A state's shares are as the DFT code divides it among the atoms, and another division would give other shares.", "zero_of_the_shifts": "The blank only adds HfO₂ to HfO₂, which should shift nothing, yet its vacuum step lies 0.26 ± 0.05 V from that of the stack with no layer, for an unknown cause. So the zero of these shifts is unsure by about that much, and those from the blank were mostly more negative than the measured ones.", "threshold_shift_of_all_cells_V": {"mean": -1.454, "standard_error": 0.088, "cells": 125, "mean_from_the_stack_with_no_layer": -1.189}, "r2SCAN": {"vacuum_step_hafnia_less_silica_eV": -0.397, "slab_gap_eV": 3.667, "highest_filled_state_shares": {"Si": 0.0, "O": 0.95, "Hf": 0.05, "Li": 0.0, "Na": 0.0}, "lowest_empty_state_shares": {"Si": 0.0, "O": 0.47, "Hf": 0.51, "Li": 0.0, "Na": 0.02}, "threshold_shift_V": -0.763, "largest_force_left_eV_per_angstrom": 0.065, "dopants": {"Li": {"effective_coordination_number": 3.19, "oxygen_bond_angstrom": 1.882, "share_of_its_oxygens_on_Si": 1.0, "share_of_its_oxygens_on_Hf": 0.43}, "Na": {"effective_coordination_number": 4.36, "oxygen_bond_angstrom": 2.393, "share_of_its_oxygens_on_Si": 0.46, "share_of_its_oxygens_on_Hf": 0.83}}, "Si_O_Si_bridges": 42, "oxygens_on_one_Si": 12, "O_O_bonds": 0}, "structure_from_the_learned_potentials": {"cell_angstrom": [10.5, 10.5, 28.0], "elements": "Si Si O O Si O Si O Si Si O O O O O O Si O O Si O O Si O O O O O Si O O O O Si O O Si Si O O Si O Si Si O O Si Si O O O O O O Si O O O O O O O Si O O Si O Si Si O O Si O O O O O O Hf O Hf O O O Hf O O O O O O O Hf O O Hf O O O Hf O Hf Hf Hf Hf O Hf O Hf Hf O Hf O O O O O Hf O O Hf Hf O O Hf Hf O O O O O O O O O Hf Hf O O O Hf O Hf Hf Li O Na Li O Na Na Na O O Na Na", "tags": "010100001110000111011110010011111110011000011100010101100011100111101110222111122111211111221222111121221221211221212112212121111211122211211112111111111111", "positions_angstrom": [[4.026, 0.804, 6.136], [8.816, 4.448, 10.463], [7.85, 9.579, 5.29], [8.063, 5.729, 9.863], [6.425, 9.243, 6.047], [7.815, 1.216, 8.503], [9.622, 6.257, 5.965], [5.628, 2.714, 8.783], [5.598, 0.122, 11.927], [1.927, 1.895, 11.141], [1.566, 5.677, 11.755], [0.784, 2.546, 5.445], [5.471, 4.987, 5.496], [0.204, 5.222, 5.264], [9.85, 6.064, 7.584], [6.179, 7.555, 9.85], [6.863, 2.03, 9.572], [2.008, 9.7, 9.276], [6.724, 6.075, 7.557], [6.671, 6.172, 9.174], [10.209, 4.377, 9.636], [3.508, 4.014, 10.21], [9.499, 4.643, 13.688], [9.876, 7.841, 5.618], [8.093, 5.905, 5.455], [6.328, 1.023, 10.753], [2.8, 4.302, 5.384], [1.184, 4.244, 7.457], [5.059, 7.635, 11.063], [6.671, 10.224, 13.067], [10.082, 7.374, 10.671], [2.181, 1.832, 9.503], [8.895, 1.065, 13.023], [4.626, 4.003, 9.091], [5.666, 5.056, 9.732], [3.598, 0.368, 7.669], [8.024, 10.09, 8.413], [1.193, 6.878, 10.756], [4.938, 9.255, 11.383], [4.524, 2.376, 5.98], [1.084, 0.961, 5.748], [5.212, 10.276, 5.663], [9.383, 9.387, 5.859], [9.374, 8.806, 10.873], [9.138, 4.571, 12.062], [4.638, 1.116, 12.77], [1.238, 4.073, 5.845], [2.177, 0.593, 8.458], [4.113, 4.438, 7.637], [8.614, 9.624, 14.802], [6.049, 7.687, 5.649], [1.409, 6.358, 9.217], [2.629, 0.649, 5.267], [8.254, 9.362, 9.841], [8.257, 10.099, 13.325], [6.734, 9.429, 7.649], [9.28, 9.691, 7.465], [1.032, 0.646, 7.336], [7.897, 3.072, 10.339], [0.432, 2.282, 11.47], [1.769, 8.247, 11.479], [10.432, 10.447, 5.166], [4.257, 4.004, 6.079], [8.786, 8.874, 12.374], [3.695, 6.917, 10.568], [1.595, 9.695, 10.83], [10.477, 10.017, 10.819], [0.467, 5.274, 8.477], [4.03, 2.576, 13.194], [5.35, 6.638, 12.323], [2.352, 0.376, 11.588], [6.55, 6.152, 5.962], [5.469, 9.809, 22.022], [7.935, 8.39, 20.679], [2.92, 9.932, 22.135], [4.274, 3.537, 17.82], [10.026, 6.127, 14.125], [0.176, 1.151, 20.07], [3.722, 5.304, 11.837], [10.442, 9.96, 22.178], [9.771, 1.386, 21.825], [6.71, 1.624, 16.428], [0.18, 8.227, 20.171], [1.62, 7.495, 15.765], [9.538, 4.723, 21.692], [3.151, 5.544, 13.823], [9.204, 1.537, 15.939], [3.886, 1.138, 17.174], [3.961, 9.03, 16.885], [0.223, 4.76, 20.035], [3.031, 6.59, 22.063], [7.959, 4.538, 20.508], [5.502, 1.752, 18.081], [0.534, 3.049, 21.972], [8.404, 6.416, 22.153], [6.691, 9.994, 20.452], [8.301, 3.96, 14.501], [2.725, 2.842, 12.229], [5.382, 5.038, 20.068], [1.502, 5.727, 14.796], [5.499, 1.334, 20.216], [2.359, 8.086, 17.547], [4.174, 8.272, 21.573], [1.864, 3.045, 20.446], [5.551, 8.297, 17.818], [2.687, 8.299, 20.159], [1.576, 9.996, 20.529], [9.286, 5.164, 16.924], [4.226, 1.086, 21.826], [0.092, 1.181, 17.82], [1.215, 1.584, 16.162], [9.596, 8.065, 21.73], [0.344, 6.475, 22.034], [5.316, 8.467, 19.882], [2.764, 4.837, 20.218], [9.548, 2.915, 18.039], [5.752, 1.776, 22.834], [5.534, 5.097, 17.991], [0.973, 0.065, 14.002], [8.622, 2.995, 22.534], [6.9, 6.364, 20.635], [0.344, 4.617, 17.957], [8.01, 0.906, 21.104], [5.031, 3.778, 12.792], [4.294, 4.973, 21.727], [8.032, 3.463, 16.652], [7.012, 8.524, 16.512], [6.8, 3.35, 18.327], [1.271, 6.5, 18.395], [3.45, 3.05, 21.896], [1.461, 9.816, 18.327], [6.862, 6.692, 18.61], [1.697, 4.549, 16.365], [5.522, 6.802, 22.009], [2.704, 1.181, 20.304], [1.657, 6.5, 20.465], [7.819, 10.403, 16.528], [6.443, 10.29, 18.372], [5.982, 4.328, 22.514], [1.569, 2.872, 18.404], [2.852, 2.721, 16.628], [4.216, 6.676, 17.76], [0.018, 1.608, 14.362], [6.811, 2.843, 21.594], [0.778, 4.007, 11.969], [3.552, 2.548, 14.724], [7.153, 2.764, 12.911], [9.572, 1.219, 11.243], [9.22, 10.205, 17.868], [3.024, 10.447, 15.188], [0.13, 8.533, 14.146], [8.077, 6.654, 15.711], [6.542, 4.931, 16.279], [0.388, 3.764, 13.92], [5.436, 5.456, 14.369], [9.202, 7.982, 18.42]]}, "structure_after_r2SCAN": {"cell_angstrom": [10.5, 10.5, 28.0], "elements": "Si Si O O Si O Si O Si Si O O O O O O Si O O Si O O Si O O O O O Si O O O O Si O O Si Si O O Si O Si Si O O Si Si O O O O O O Si O O O O O O O Si O O Si O Si Si O O Si O O O O O O Hf O Hf O O O Hf O O O O O O O Hf O O Hf O O O Hf O Hf Hf Hf Hf O Hf O Hf Hf O Hf O O O O O Hf O O Hf Hf O O Hf Hf O O O O O O O O O Hf Hf O O O Hf O Hf Hf Li O Na Li O Na Na Na O O Na Na", "tags": "010100001110000111011110010011111110011000011100010101100011100111101110222111122111211111221222111121221221211221212112212121111211122211211112111111111111", "positions_angstrom": [[4.026, 0.804, 6.136], [8.797, 4.487, 10.426], [7.85, 9.579, 5.29], [8.045, 5.776, 9.849], [6.425, 9.243, 6.047], [7.815, 1.216, 8.503], [9.622, 6.257, 5.965], [5.628, 2.714, 8.783], [5.588, 0.13, 11.885], [1.918, 1.885, 11.146], [1.567, 5.694, 11.723], [0.784, 2.546, 5.445], [5.471, 4.987, 5.496], [0.204, 5.222, 5.264], [9.85, 6.064, 7.584], [6.127, 7.594, 9.775], [6.871, 2.042, 9.559], [2.036, 9.696, 9.275], [6.724, 6.075, 7.557], [6.645, 6.197, 9.165], [10.199, 4.383, 9.622], [3.483, 4.024, 10.174], [9.488, 4.692, 13.625], [9.876, 7.841, 5.618], [8.093, 5.905, 5.455], [6.357, 1.042, 10.744], [2.8, 4.302, 5.384], [1.184, 4.244, 7.457], [4.999, 7.702, 10.974], [6.642, 10.105, 12.985], [10.125, 7.392, 10.594], [2.151, 1.828, 9.504], [8.812, 1.058, 12.923], [4.628, 4.004, 9.087], [5.646, 5.077, 9.739], [3.598, 0.368, 7.669], [8.024, 10.09, 8.413], [1.238, 6.902, 10.715], [4.865, 9.322, 11.275], [4.524, 2.376, 5.98], [1.084, 0.961, 5.748], [5.212, 10.276, 5.663], [9.383, 9.387, 5.859], [9.403, 8.808, 10.835], [9.106, 4.604, 12.011], [4.685, 1.163, 12.742], [1.238, 4.073, 5.845], [2.177, 0.593, 8.458], [4.113, 4.438, 7.637], [8.608, 9.634, 14.736], [6.049, 7.687, 5.649], [1.436, 6.348, 9.183], [2.629, 0.649, 5.267], [8.252, 9.364, 9.836], [8.233, 10.076, 13.258], [6.734, 9.429, 7.649], [9.28, 9.691, 7.465], [1.032, 0.646, 7.336], [7.888, 3.11, 10.291], [0.423, 2.265, 11.503], [1.761, 8.265, 11.496], [10.432, 10.447, 5.166], [4.257, 4.004, 6.079], [8.823, 8.854, 12.334], [3.634, 6.969, 10.495], [1.606, 9.704, 10.828], [10.491, 10.033, 10.77], [0.467, 5.274, 8.477], [4.062, 2.629, 13.13], [5.328, 6.714, 12.226], [2.374, 0.378, 11.582], [6.55, 6.152, 5.962], [5.385, 9.902, 21.868], [7.851, 8.483, 20.525], [2.836, 10.025, 21.981], [4.221, 3.625, 17.678], [9.988, 6.181, 14.034], [0.094, 1.253, 19.914], [3.736, 5.344, 11.776], [10.358, 10.053, 22.024], [9.687, 1.479, 21.671], [6.661, 1.714, 16.299], [0.093, 8.306, 20.014], [1.589, 7.558, 15.602], [9.454, 4.816, 21.538], [3.186, 5.591, 13.742], [9.163, 1.55, 15.814], [3.813, 1.212, 17.065], [3.884, 9.112, 16.723], [0.14, 4.854, 19.875], [2.947, 6.683, 21.909], [7.875, 4.631, 20.354], [5.438, 1.847, 17.94], [0.45, 3.142, 21.818], [8.32, 6.508, 21.999], [6.607, 10.087, 20.298], [8.3, 3.97, 14.412], [2.733, 2.851, 12.19], [5.304, 5.121, 19.913], [1.495, 5.788, 14.65], [5.415, 1.426, 20.062], [2.293, 8.166, 17.392], [4.09, 8.365, 21.419], [1.78, 3.138, 20.292], [5.469, 8.39, 17.667], [2.603, 8.392, 20.005], [1.492, 10.088, 20.375], [9.22, 5.264, 16.811], [4.142, 1.179, 21.672], [0.034, 1.232, 17.664], [1.168, 1.666, 16.001], [9.512, 8.158, 21.576], [0.26, 6.568, 21.88], [5.23, 8.563, 19.727], [2.68, 4.93, 20.064], [9.505, 2.991, 17.871], [5.668, 1.869, 22.68], [5.473, 5.193, 17.84], [0.912, 0.112, 13.874], [8.538, 3.088, 22.38], [6.816, 6.457, 20.482], [0.285, 4.709, 17.806], [7.926, 0.998, 20.95], [5.05, 3.827, 12.683], [4.21, 5.066, 21.573], [7.974, 3.531, 16.548], [6.918, 8.606, 16.36], [6.739, 3.443, 18.202], [1.204, 6.591, 18.235], [3.366, 3.143, 21.742], [1.386, 9.918, 18.164], [6.781, 6.783, 18.454], [1.66, 4.64, 16.222], [5.438, 6.895, 21.856], [2.62, 1.274, 20.15], [1.573, 6.592, 20.311], [7.755, 10.477, 16.423], [6.372, 10.375, 18.218], [5.898, 4.421, 22.36], [1.506, 2.953, 18.25], [2.796, 2.799, 16.519], [4.136, 6.759, 17.604], [-0.028, 1.654, 14.232], [6.727, 2.936, 21.44], [0.785, 4.023, 11.911], [3.589, 2.637, 14.651], [7.163, 2.834, 12.791], [9.557, 1.215, 11.181], [9.14, 10.275, 17.771], [2.984, 10.53, 15.072], [0.102, 8.576, 14.098], [8.02, 6.742, 15.587], [6.499, 5.007, 16.14], [0.38, 3.824, 13.832], [5.434, 5.555, 14.262], [9.116, 8.024, 18.263]]}, "run_times": ["melt and quench of 2 cells with the learned potential PET-MAD, 64 runs (156 atoms): 2,071 to 7,393 s each on 4 vCPUs (AMD EPYC, Intel Xeon).", "r²SCAN relaxation, 126 runs (156 atoms): 105 to 1,042 s each on 16 vCPUs (AMD EPYC, Intel Xeon).", "HSE06 single point, 4 runs (156 atoms): 309 to 415 s each on 16 vCPUs (AMD EPYC)."]}